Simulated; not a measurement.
{"film": "amorphous In–Ga oxide (In:Ga = 3:1)", "defect": "an oxygen vacancy", "method": "Plane-wave PAW DFT in VASP 6.6.1, with the potentials In_d, Ga_d_GW, Zn, O and H, at 450 eV, in a periodic amorphous cell of about 72 metal atoms, made self-consistent at the one k-point (¼, ¼, ¼). Each run begins with a rough one in PBEsol, which in a charged cell gives a BRMIX warning, as it starts from neutral atoms. Every run is a single point at a structure that r²SCAN relaxed in our DFT code, in a cell that a learned potential had quenched. A defect's structure is a minimum from a search about one site. It needn't be the lowest there, nor its charge the stable one. The cell has one defect for about 100 O, and a uniform background cancels any charge. Its O are matched to the perfect film's by the least movement, which also names any vacant site, and a distance from the defect is from the nearest of that site and its H. r²SCAN and LAK are meta-GGAs, and HSE06 is a screened hybrid. A quadrupole coupling, as NMR sees it, is C_Q = eQV_zz/h, where V_zz is the largest principal value in size of the electric field gradient at the nucleus, with the atoms at rest and no spin. η is that tensor's asymmetry, from 0 to 1, and near 1 the sign of C_Q means little. Q is 2.85783 for ²H, −25.58 for ¹⁷O, 772 for ¹¹⁵In, 107 for ⁷¹Ga and 122 for ⁶⁷Zn, in mb (Pyykkö, Mol. Phys. 116, 1328, 2018), the last good to 8%. The cores are frozen, so their polarisation is left out. The atoms described are any H, any hydroxyl's O, the nearest metal to any H on metal and, where electrons are trapped, the nearby metal or pair of metals whose spheres gain most s electrons in r²SCAN. Beside an H, those must also match the metals that hold the electrons in our DFT code. If that leaves no O or no metal, the most changed one is added, which is that within 4 Å whose 1s level the defect moves most, up or down. In, Ga and Zn count as bonded to O within 2.65, 2.35 and 2.5 Å, and to H within 2.45, 2.2 and 2.25, and H to O within 1.3.", "film's_making": "The film is modelled by 8 cubic, periodic and stoichiometric cells of 180 atoms, with no surface and no hydrogen of their own. A learned potential cooled each from a melt, at 10 K/ps from 1,900 to 700 K, at no pressure. r²SCAN relaxed the cells to zero pressure, though a cube keeps a shear stress of about 1 GPa, and aged them: it put a vacancy (neutral, and +2) or a proton at each O, or a hydride beside each metal atom, relaxed, undid that and relaxed again, and kept any form that was over 0.04 eV lower with no O–O or metal–metal bond. A wider search can still find lower ones. A sputtered or ALD film isn't made so, and its structure may differ.", "known_errors": "Against PySCF's r²SCAN with all electrons in 11 small molecules, the gradients at In, Ga and Zn were on average 10 to 12% too small with the usual potentials, and 2 to 4% with semicore ones, which free the next s and p shells. With either they were about 4% too small at O, and 3% too large at H. In four cells of amorphous InGaZnO₄, semicore potentials raised In's by 10%, Ga's by 9% and Zn's by 4%. No value here is corrected for that. In five defects' cells with the usual potentials, a cutoff of 600 eV or four k-points moved an element's in r²SCAN by under 1% on average. No larger cell was tried, and no second code has repeated a film.", "lab_check": "Against seven measured couplings of Zn, Ga and O in crystalline oxides and hydroxides, r²SCAN's median miss was 20%, which misses our bar of 15%, LAK's 20% and HSE06's 18%. r²SCAN's were 20 to 26% too small at three Ga, 43% at the one Zn, and up to 17% too large at three O. With semicore potentials, which we tried afterwards, its median miss was 18%. We found none at In or H, or in a film.", "series": "Quadrupole couplings: oxygen vacancies in amorphous In–Ga oxide (In:Ga = 3:1)", "cell": {"name": "cell 6, site 129", "atoms_with_no_defect": "In54 Ga18 O108", "side_Å": 13.28, "film's_density_g/cm³": 6.51}, "charge": "+2", "metals_about_the_vacant_site_in_the_perfect_film": "In3Ga", "atoms_within_4_Å_of_the_defect_or_described_below,_by_their_numbers_in_this_cell,_xyz_in_Å": "the vacant site: 0.00 0.00 0.00; In 37: 1.27 -0.57 1.26; O 162: 0.12 -1.94 -0.12; In 38: -1.58 1.48 0.52; O 87: 2.20 -0.21 -0.53; O 80: -1.10 0.01 2.13; Ga 66: -1.67 -1.72 -0.22; O 153: -2.34 -0.05 -0.62; In 42: 1.45 1.54 -1.43; O 92: 0.05 2.57 -0.05; O 102: 1.21 1.34 2.27; O 73: 0.88 -0.72 -3.07; In 26: 1.66 -2.24 -1.76; O 94: -0.22 1.96 -2.81; O 173: 1.28 -2.17 2.52; Ga 61: -0.25 0.95 3.50; O 147: -2.50 -2.53 1.19; O 144: -2.51 2.65 -1.40; In 31: -2.26 1.23 -3.01; O 137: -2.51 -2.59 -1.66; O 112: 2.60 3.02 -0.29", "nuclei": [{"nucleus": "¹⁷O of atom 80", "is": "the most changed O within 4 Å", "neighbours_(and_how_many_O_each_metal_has)": "Ga at 1.86 Å (4 O), In at 2.23 Å (5 O), In at 2.26 Å (6 O), In at 2.59 Å (6 O)", "from_the_defect_Å": 2.4, "in_the_perfect_film": "Ga at 1.81 Å (4 O), In at 2.09 Å (6 O), In at 2.13 Å (5 O)", "moved_from_there_Å": 0.48, "in_the_perfect_film_in_r²SCAN": {"C_Q_MHz": 5.34, "η": 0.66}, "C_Q_MHz": {"r²SCAN": 3.22, "LAK": 3.06, "HSE06": 3.35}, "η": {"r²SCAN": 0.88, "LAK": 0.93, "HSE06": 0.82}}, {"nucleus": "¹¹⁵In of atom 38", "is": "the most changed metal within 4 Å", "neighbours": "O at 2.01, 2.04, 2.05, 2.23 and 2.43 Å; nearest metal Ga at 3.28 Å", "from_the_defect_Å": 2.23, "in_the_perfect_film": "O at 2.07, 2.08, 2.11, 2.12 and 2.13 Å; nearest metal Ga at 3.01 Å", "moved_from_there_Å": 0.35, "in_the_perfect_film_in_r²SCAN": {"C_Q_MHz": 236, "η": 0.76}, "C_Q_MHz": {"r²SCAN": 270, "LAK": 270, "HSE06": 284}, "η": {"r²SCAN": 0.13, "LAK": 0.13, "HSE06": 0.12}}], "other_atoms_within_4_Å": {"columns": "the atom (and its neighbours), its distance from the defect in Å, C_Q in MHz in the perfect film in r²SCAN, the same here in r²SCAN, LAK and HSE06, and η here in r²SCAN", "rows": ["In 37 (6 O) 1.88 170 348 345 366 0.88", "O 162 (In3Ga) 1.95 -3.37 2.88 2.70 3.00 0.85", "O 87 (In4) 2.27 -2.01 4.47 4.21 4.66 0.55", "Ga 66 (4 O, was 5 O) 2.40 -19.8 18.1 18.2 18.7 0.39", "O 153 (InGa2) 2.42 2.88 3.56 3.34 3.71 0.04", "In 42 (5 O, was 6 O) 2.56 148 169 166 -178 0.99", "O 92 (In4) 2.57 1.51 2.87 2.75 2.95 0.41", "O 102 (In3Ga) 2.90 -1.09 -1.75 1.69 -1.87 0.98", "O 73 (InGa2, was In2Ga2) 3.27 -2.61 2.77 2.60 2.89 0.73", "In 26 (6 O) 3.30 -152 298 296 314 0.87", "O 94 (In3Ga) 3.44 1.59 2.63 2.51 2.69 0.77", "O 173 (In2Ga) 3.57 4.61 3.98 3.68 4.15 0.23", "Ga 61 (4 O) 3.64 -24.5 26.2 26.3 27.3 0.59", "O 147 (In2Ga) 3.75 4.88 4.48 4.20 4.72 0.20", "O 144 (In3Ga, was In2Ga) 3.90 4.47 -2.84 -2.71 -2.94 0.68", "In 31 (5 O) 3.96 -267 193 192 202 0.57", "O 137 (In2Ga2) 3.97 -1.63 2.83 2.67 2.95 0.52", "O 112 (In4) 4.00 -2.72 -2.38 -2.25 -2.49 0.91"]}, "run_times": ["r²SCAN ground state, with core levels and field gradients, in VASP, 2 runs (179 to 180 atoms): 752 to 853 s each on 16 vCPUs (AMD EPYC, Intel Xeon).", "LAK ground state, with core levels and field gradients, in VASP (179 atoms): 693 s on 16 vCPUs (AMD EPYC).", "HSE06 ground state, with core levels and field gradients, in VASP (179 atoms): 2,559 s on 16 vCPUs (AMD EPYC)."]}